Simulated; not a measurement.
{"formula": "Cd2ZnSe3", "space_group": "Imm2", "property": "Bader charges", "method": {"name": "r²SCAN+rVV10, with Bader's analysis of the density", "program": "our DFT code", "known_error": "In our tests on over 100 crystals, our DFT code's and VASP's mean charges of an element differed by 0.01 e in the median, and by about 0.3 e at most, in perchlorates, where our DFT code's match a calculation with all the electrons."}, "notes": ["A Bader charge is not an oxidation state: in a salt it's usually smaller, and in an alloy it also counts how the atoms share the space.", "Our own script averages the atoms' charges, and gives any maximum of the density on a bond between two like atoms of a non-metal or metalloid to those atoms.", "The remaining notes are on the crystal's structure and ground state.", "The gap in r²SCAN+rVV10 is typically 20 to 30% too narrow, by our tests."], "values": {"mean_charges_e": {"Cd": 0.81, "Zn": 0.84, "Se": -0.82}, "mean_basin_volumes_Å3": {"Cd": 21.8, "Zn": 14.9, "Se": 33.0}}, "structure": {"cell": {"a": 4.179, "b": 12.61, "c": 5.976}, "sites": [["Cd", "4d", 0, 0.3367, 0], ["Zn", "2a", 0, 0, 0.0014], ["Se", "2b", 0, 0.5, 0.7237], ["Se", "4d", 0, 0.1586, 0.7676]], "relaxed_in": "r²SCAN+rVV10", "starting_structure": "a calculated one from the Alexandria database"}, "ground_state": {"method": "r²SCAN+rVV10", "program": "our DFT code", "energy_above_hull_meV_per_atom": 8, "magnetic_order": "none"}, "run_times": {"this_property": ["Our DFT code, r²SCAN+rVV10 single point with Bader charges (6 atoms, 243 k-points): 22 s on 4 vCPUs (AMD EPYC)."]}}